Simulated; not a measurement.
{"formula": "MgRhPtIn", "space_group": "F-43m", "property": "orbital make-up of the electronic states", "method": {"name": "r²SCAN, with Löwdin's projections of the states", "program": "our DFT code", "known_error": "In our tests on 61 crystals, our DFT code and VASP agreed within 0.05 eV on a centre and 1 point on a share nine times in ten, but another choice of orbitals often changes a share by 10 to 60% of itself, and typically moves a centre by 0.1 eV, or by 0.3 for an early metal's d and 0.7 for a metal's p."}, "notes": ["Our DFT code projects the states on free atoms' orbitals, made orthogonal by Löwdin's method, and our own script averages over energy, so counts and shares are approximate.", "A shell's centre is the mean energy of the middle 80% of its filled states, over all its element's atoms, and its marks are the means around their 10% and 90% points. Its count includes its share of the bonds, so a formally empty shell has one too.", "Energies are from the Fermi level, and states are counted down to −12 eV, or −17 for In 5s and In 5p. A shell may have gaps between its marks, so its centre is a mean and needn't be a level. Weight in a distant band can pull a mark far out, and the centre too.", "Densities of states are of both spins, and are converged to about 5%, except beside narrow peaks and in dips. Those at the Fermi level are averaged over about 0.1 eV, so beside a steep edge they take in its tail.", "The rest of the states lies in shells that aren't named, such as most elements' outer s, or in no orbital, as between the atoms. Most metals' empty p shells aren't projected on, so their neighbours' counts and shares take in part of that weight.", "These states are calculated without spin–orbit coupling, which would split In 5p and Pt 5d."], "structure": {"cell": {"a": 6.354}, "sites": [["Mg", "4a", 0, 0, 0], ["Rh", "4c", 0.25, 0.25, 0.25], ["Pt", "4d", 0.75, 0.75, 0.75], ["In", "4b", 0.5, 0.5, 0.5]], "relaxed_in": "r²SCAN", "starting_structure": "a calculated one from the Alexandria database"}, "values": {"filled_shells": {"Rh 4d": {"electrons_per_atom": 8.7, "centre_eV": -2.4, "lower_mark_eV": -4.5, "upper_mark_eV": -1.3}, "Pt 5d": {"electrons_per_atom": 9.2, "centre_eV": -3.76, "lower_mark_eV": -5.1, "upper_mark_eV": -2.1}, "In 5s": {"electrons_per_atom": 1.2, "centre_eV": -6.98, "lower_mark_eV": -8.9, "upper_mark_eV": -2.6}, "In 5p": {"electrons_per_atom": 2.4, "centre_eV": -4.06, "lower_mark_eV": -6.6, "upper_mark_eV": -1.2}}, "states_at_the_fermi_level_per_eV_per_atom": 0.62, "mean_states_per_eV_per_atom_in_ranges_from_the_fermi_level": {"−1.5 to 0 eV": 0.32, "−0.3 to 0 eV": 0.31, "0 to 0.3 eV": 0.58, "0 to 1.5 eV": 0.39}, "shares_at_the_fermi_level_percent": {"Rh 4d": 47, "In 5p": 19, "Pt 5d": 18, "In 5s": 2, "the rest": 14}, "states_at_the_fermi_level_per_eV_per_atom_of_its_element": {"Rh 4d": 1.17, "Pt 5d": 0.46, "In 5s": 0.04, "In 5p": 0.46}}, "ground_state": {"method": "r²SCAN", "program": "our DFT code", "energy_above_hull_meV_per_atom": 38, "magnetic_order": "none"}, "notes_on_the_results": {"notes": ["Within 1.5 eV of the Fermi level the density of states, per eV and atom and averaged over about 0.1 eV, is highest (0.72) at the lower end of that range. Within 1.5 eV of the Fermi level it is lowest (0.15) at −0.45 eV."]}, "run_times": {"this_property": ["Our DFT code, r²SCAN single point with density of states (4 atoms, 10×10×10 k-mesh, 18×18×18 k-mesh for the density of states): 21 s on 4 vCPUs (AMD EPYC)."]}}